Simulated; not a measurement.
{"formula": "ZrAu4In", "space_group": "Cmmm", "property": "orbital make-up of the electronic states", "method": {"name": "r²SCAN, with Löwdin's projections of the states", "program": "our DFT code", "known_error": "In our tests on 61 crystals, our DFT code and VASP agreed within 0.05 eV on a centre and 1 point on a share nine times in ten, but another choice of orbitals often changes a share by 10 to 60% of itself, and typically moves a centre by 0.1 eV, or by 0.3 for an early metal's d and 0.7 for a metal's p."}, "notes": ["Our DFT code projects the states on free atoms' orbitals, made orthogonal by Löwdin's method, and our own script averages over energy, so counts and shares are approximate.", "A shell's centre is the mean energy of the middle 80% of its filled states, over all its element's atoms, and its marks are the means around their 10% and 90% points. Its count includes its share of the bonds, so a formally empty shell has one too.", "Energies are from the Fermi level, and states are counted down to −12 eV, or −17 for Zr 4d, In 5s and In 5p. A shell may have gaps between its marks, so its centre is a mean and needn't be a level. Weight in a distant band can pull a mark far out, and the centre too.", "Densities of states are of both spins, and are converged to about 5%, except beside narrow peaks and in dips. Those at the Fermi level are averaged over about 0.1 eV, so beside a steep edge they take in its tail.", "The rest of the states lies in shells that aren't named, such as most elements' outer s, or in no orbital, as between the atoms. Most metals' empty p shells aren't projected on, so their neighbours' counts and shares take in part of that weight.", "These states are calculated without spin–orbit coupling, which would split Au 5d and In 5p."], "values": {"filled_shells": {"Zr 4d": {"electrons_per_atom": 3.1, "centre_eV": -3.2, "lower_mark_eV": -6.9, "upper_mark_eV": -0.7}, "Au 5d": {"electrons_per_atom": 9.6, "centre_eV": -5.32, "lower_mark_eV": -6.8, "upper_mark_eV": -3.8}, "In 5s": {"electrons_per_atom": 1.3, "centre_eV": -6.89, "lower_mark_eV": -9.5, "upper_mark_eV": -1.6}, "In 5p": {"electrons_per_atom": 2.5, "centre_eV": -4.47, "lower_mark_eV": -7.6, "upper_mark_eV": -1.2}}, "states_at_the_fermi_level_per_eV_per_atom": 0.18, "mean_states_per_eV_per_atom_in_ranges_from_the_fermi_level": {"−1.5 to 0 eV": 0.3, "−0.3 to 0 eV": 0.15, "0 to 0.3 eV": 0.26, "0 to 1.5 eV": 0.63}, "shares_at_the_fermi_level_percent": {"Zr 4d": 42, "Au 5d": 15, "In 5p": 9, "In 5s": 6, "the rest": 28}, "states_at_the_fermi_level_per_eV_per_atom_of_its_element": {"Zr 4d": 0.45, "Au 5d": 0.041, "In 5s": 0.061, "In 5p": 0.1}}, "structure": {"cell": {"a": 5.023, "b": 8.871, "c": 5.024}, "sites": [["Zr", "2a", 0, 0, 0], ["Au", "4i", 0, 0.3313, 0], ["Au", "4j", 0, 0.1652, 0.5], ["In", "2c", 0.5, 0, 0.5]], "relaxed_in": "r²SCAN", "starting_structure": "a calculated one from the Alexandria database"}, "ground_state": {"method": "r²SCAN", "program": "our DFT code", "energy_above_hull_meV_per_atom": 11, "magnetic_order": "none"}, "notes_on_the_results": {"notes": ["Within 1.5 eV of the Fermi level the density of states, per eV and atom and averaged over about 0.1 eV, is highest (1.37) at +1.35 eV. Within 1.5 eV of the Fermi level it is lowest (0.14) at −0.30 eV."]}, "run_times": {"this_property": ["Our DFT code, r²SCAN single point with density of states (6 atoms, 448 k-points, 2,925-point k-mesh for the density of states): 24 s on 16 vCPUs (Intel Xeon)."]}}